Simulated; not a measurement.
{"formula": "U2Fe3Si5", "space_group": "Ibam", "property": "relaxed structure and formation energy", "method": {"name": "r²SCAN", "program": "dft", "known_error": "On compounds of Pa to Cm in our tests, with or without rVV10, it missed over 50 measured formation enthalpies by 0.07 to 0.08 eV per atom and 147 volumes by 2.2% on average."}, "notes": ["A learned potential took the relaxation's first steps, and DFT finished it. No distortion of lower symmetry was looked for, except any that an order of spins or orbitals brings, so the crystal may be unstable against one.", "The values with spin–orbit coupling rest on a further run, with no atom moved and the spins started along c. All the others leave it out. With Pa to Cm we haven't tested the coupling's effect on the formation energy, which can differ much between functionals.", "The hull is built from a list of measured and predicted phases of these elements, in the same method. Most of those were relaxed by a learned potential and then loosely by DFT, which in a few left the potential's cell as it was.", "In our tests the cohesive energies of 22 transition metals missed by 0.4 eV per atom on average, and a compound carries its elements' errors in proportion.", "In our tests the cohesive energies of Th to Cm missed by up to 1 eV per atom.", "The states at the Fermi level are averaged over about 0.1 eV.", "A label such as Fe1 counts that element's sites, in the structure's order.", "r²SCAN puts the magnetic metals Cr, Fe and Co too low in energy beside many of their compounds, so one that has been made can seem unstable, most of all where that element is among its competing phases. In our tests, the formation energies of CoSb, Co₂P, Zr₂Co, HfCo₂, FeGe, FeSi and Cr₃Si lay about 0.1 to 0.2 eV per atom above measured ones, but those of Pt's alloys with Cr or Fe (CrPt₃, FePt, FePt₃ and Fe₃Pt) lay about as far below.", "A partly filled 5f shell has several states in r²SCAN, and a calculation can end in one that is up to 0.1 eV per atom above the lowest, with another gap and another ranking of the magnetic orders. In our tests, r²SCAN's volumes for metals with moments on uranium ran from 4% too small to 7% too large. An order of the 5f electrons can distort a crystal far more here than it really does: in our tests it strained a cubic one by 3.5%.", "The moments on uranium are the spins alone, without the orbital moment, which opposes the spin and is usually as large or larger. The real moments on uranium, and their order, may be quite different, and in many such metals they vanish.", "Uranium has no stable isotope, so this crystal is radioactive.", "DFT can miss strong correlation in the 5f bands of uranium, so the real states at the Fermi level may be quite different.", "r²SCAN can give a metal moments that are too large, or that the real one lacks, and can choose the wrong order."], "caution": "Some of these results are doubtful; see the notes after them.", "structure": {"cell": {"a": 9.437, "b": 11.712, "c": 5.435}, "sites": [["U", "8j", 0.2274, 0.3639, 0], ["Fe", "4a", 0, 0, 0.25], ["Fe", "8j", 0.0964, 0.6455, 0], ["Si", "4b", 0.5, 0, 0.25], ["Si", "8g", 0, 0.21, 0.25], ["Si", "8j", 0.163, 0.0941, 0]], "relaxed_in": "r²SCAN", "before_relaxation": {"source": "a calculated one from the Materials Project", "space_group": "C2/c", "cell": {"a": 10.923, "b": 11.388, "c": 5.474, "beta": 119.62}, "sites": [["U", "8f", 0.23, 0.1392, 0.2253], ["Fe", "4e", 0, 0.5, 0.25], ["Fe", "8f", 0.1043, 0.144, 0.6417], ["Si", "4e", 0, 0.0134, 0.25], ["Si", "4e", 0, 0.2762, 0.25], ["Si", "4e", 0, 0.7072, 0.25], ["Si", "8f", 0.1631, 0.4038, 0.168]]}}, "values": {"formation_energy_eV_per_atom": -0.426, "energy_above_hull_meV_per_atom": 8, "cohesive_energy_eV_per_atom": 5.25, "band_gap_eV": 0.0, "states_at_fermi_level_per_eV_per_atom": 0.58, "unenhanced_sommerfeld_coefficient_mJ_per_K2_per_mol_of_atoms": 1.37, "density_g_per_cm3": 8.67, "volume_Å3_per_atom": 15.02, "magnetic_order": "antiferromagnetic", "kind_of_order_is_decided_in_this_method": true, "net_moment_μB_per_formula_unit": 0.0, "formation_energy_with_spin_orbit_eV_per_atom": -0.438, "band_gap_with_spin_orbit_eV": 0.0, "states_at_fermi_level_with_spin_orbit_per_eV_per_atom": 0.66, "dimensions_of_bonding": 3, "is_polar": false, "nearest_neighbours_Å": {"Fe–Si": 2.33, "U–Si": 2.89}, "neighbours": {"U": "10 Si at 2.89 to 3.22 Å and 6 Fe at 2.99 to 3.32 Å", "Fe1": "6 Si (4 at 2.33 and 2 at 2.46 Å), 2 Fe at 2.72 Å and 4 U at 3.32 Å", "Fe2": "5 Si (3 at 2.35 and 2 at 2.36 Å) and 4 U (2 at 2.99, 1 at 3.05 and 1 at 3.06 Å)", "Si1": "4 Fe at 2.36 Å, 2 Si at 2.72 Å and 4 U at 3.00 Å", "Si2": "3 Fe (2 at 2.35 and 1 at 2.46 Å), 4 Si (2 at 2.46 and 2 at 2.72 Å) and 4 U (2 at 3.04 and 2 at 3.11 Å)", "Si3": "3 Fe (2 at 2.33 and 1 at 2.35 Å), 2 Si at 2.46 Å and 4 U (1 at 2.89, 2 at 2.95 and 1 at 3.22 Å)"}, "shortest_distances_of_other_pairs_Å": {"U–U": 3.83}, "lowest_mixture_of_other_formulas": [{"formula": "UFeSi2", "space_group": "Cmcm", "share_of_atoms": 0.6, "formation_energy_eV_per_atom": -0.457, "structure_is_from": "our own calculations"}, {"formula": "UFe2Si2", "space_group": "I4/mmm", "share_of_atoms": 0.25, "formation_energy_eV_per_atom": -0.42, "structure_is_from": "the Materials Project"}, {"formula": "FeSi2", "space_group": "Cmce", "share_of_atoms": 0.15, "formation_energy_eV_per_atom": -0.284, "structure_is_from": "the Materials Project"}], "energy_above_that_mixture_meV_per_atom": -5}, "notes_on_the_results": {"notes": ["The crystal's relaxation began in space group C2/c with 20 atoms in the primitive cell, and ended within 0.03 Å of the higher symmetry of space group Ibam.", "The formation energy is relative to α-U, ferromagnetic bcc Fe and diamond Si.", "The crystal lies 8 meV per atom above another structure of this formula, one from the Materials Project in space group Ibam too but with its atoms arranged differently. That structure has a formation energy of −0.434 eV per atom and 15.2 Å³ per atom, and is listed with 20 atoms in its primitive cell. On its own mesh of k-points, that structure's gap is zero in r²SCAN.", "The relaxed crystal is itself among the listed phases, one built by analogy with a form of U₂Co₃Si₅.", "In its magnetic order, a distortion shifts atoms by up to 0.03 Å, which is averaged out in the structure that is given."]}, "run_times": {"relaxation_and_ground_state": ["r²SCAN single point, 93 runs: from 21 s (20 atoms, 192 k-points, light settings) to 10 min (40 atoms, 96 k-points, spin-polarised, light settings) on 16 vCPUs, summing to 6.6 h.", "r²SCAN single point, 3 runs (20 atoms, 192 k-points, spin-polarised, light settings): 7.1 to 13 min each on 32 vCPUs (AMD EPYC), summing to 28 min.", "r²SCAN relaxation, 11 runs: from 3.8 min (20 atoms, 144 k-points, spin-polarised, 4 steps) to 58 min (40 atoms, 80 k-points, spin-polarised, 13 steps) on 16 vCPUs (AMD EPYC), summing to 3.3 h.", "r²SCAN single point with band energies (40 atoms, 180 k-points, bands at 196 k-points, spin-polarised): 35 min on 16 vCPUs (AMD EPYC).", "r²SCAN single point with density of states (40 atoms, 40 k-points, 320-point k-mesh for the density of states, spin-polarised): 8.4 min on 16 vCPUs (AMD EPYC).", "r²SCAN+SOC single point with density of states (40 atoms, 40 k-points, 320-point k-mesh for the density of states): 5.3 h on 16 vCPUs (Intel Xeon).", "Together these used 271 vCPU-hours."]}}